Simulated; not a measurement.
{"series": "Binding of C₄H₅NO₄²⁻, to give M(II) with 1 × iminodiacetate, at a net charge of 0", "what_changes": "the element M", "about": "These values are gathered from the members' own records, and the series may have further members that aren't given here. A pair of members is compared in the methods that have both. The methods disagree on it if two put it in opposite orders, each by more than any stated margin, and it's otherwise too close to tell if one is within that margin. Signs are counted likewise. A percentage is null where the mean size is within the margin. Agreement between methods doesn't show that they're right.", "quantities": [{"quantity": "log₁₀ K of binding, with 12 outer waters", "methods_and_checks": ["Single points in def2-TZVPD and SMD water, with any CCSD(T) in a local approximation (DLPNO) and near its basis limit, on B3LYP-D4's structures and vibrations of the lowest forms that a learned potential proposed, at 25 °C. Any CCSD(T) has ωB97M-V's outer waters. All methods share their arrangements, which scatter by about 6 kJ/mol a solute, so small differences between members may be chance. Against 553 binding constants that were measured, or follow from measured constants, ωB97M-V's values with 12 outer waters were 2.5 powers of ten off on average (50% of their mean size), with a mean error of +1.8. The other methods' average misses were: PBE0-D3(BJ) 3.3, r²SCAN-D4 2.9, CCSD(T) 2.5 (on 131). Between like-charged cases that differ only in the ion or the ligand, the 2741 changes were off by 67% of their measured mean size, and 92% of the 1754 of a power of ten or more had the right sign. Within one oxidation state, the 2708 changes were off by 67% of their measured mean size, and 92% of the 1736 of a power of ten or more had the right sign. The check of ωB97M-V, whose marks were 2 powers of ten, 50% and 85%, was missed."], "members": [{"member": "Co", "note": "[Co(H₂O)₆]²⁺ + C₄H₅NO₄²⁻ ⇌ [Co(C₄H₅NO₄)(H₂O)₃] + 3 H₂O. Its record lists a doubt.", "ωB97M-V": 13.3, "PBE0-D3(BJ)": 15.2, "r²SCAN-D4": 14.7}, {"member": "Ni", "note": "[Ni(H₂O)₆]²⁺ + C₄H₅NO₄²⁻ ⇌ [Ni(C₄H₅NO₄)(H₂O)₃] + 3 H₂O. Its record lists a doubt.", "ωB97M-V": 13.3, "PBE0-D3(BJ)": 14.7, "r²SCAN-D4": 14.0}, {"member": "Cu", "note": "[Cu(H₂O)₆]²⁺ + C₄H₅NO₄²⁻ ⇌ [Cu(C₄H₅NO₄)(H₂O)₃] + 3 H₂O. Its record lists a doubt.", "ωB97M-V": 16.5, "PBE0-D3(BJ)": 18.0, "r²SCAN-D4": 17.6}, {"member": "Zn", "note": "[Zn(H₂O)₆]²⁺ + C₄H₅NO₄²⁻ ⇌ [Zn(C₄H₅NO₄)(H₂O)₃] + 3 H₂O. Its record lists a doubt.", "ωB97M-V": 14.1, "PBE0-D3(BJ)": 15.8, "r²SCAN-D4": 14.8, "CCSD(T)": 16.1}], "agreement": {"margin": 0.5, "all methods": {"on_each_member's_sign": {"agree": 4, "disagree": 0}, "on_each_pair's_order": {"agree": 4, "disagree": 0, "too_close_to_tell": 2}}, "PBE0-D3(BJ) against ωB97M-V": {"on_each_member's_sign": {"agree": 4, "disagree": 0}, "on_each_pair's_order": {"agree": 5, "disagree": 0, "too_close_to_tell": 1}, "mean_difference": 1.62, "mean_absolute_difference_as_percent_of_the_mean_size": 11.4, "mean_absolute_difference_in_changes_between_members_as_percent_of_their_mean_size": 16.3}, "r²SCAN-D4 against ωB97M-V": {"on_each_member's_sign": {"agree": 4, "disagree": 0}, "on_each_pair's_order": {"agree": 4, "disagree": 0, "too_close_to_tell": 2}, "mean_difference": 0.975, "mean_absolute_difference_as_percent_of_the_mean_size": 6.8, "mean_absolute_difference_in_changes_between_members_as_percent_of_their_mean_size": 24.0}}}, {"quantity": "log₁₀ K of binding, with no outer waters", "methods_and_checks": ["Single points in def2-TZVPD and SMD water, with any CCSD(T) in a local approximation (DLPNO) and near its basis limit, on B3LYP-D4's structures and vibrations of the lowest forms that a learned potential proposed, at 25 °C. Each species' form was chosen by ωB97M-V, allowing for outer waters, and so needn't be its lowest without them, or in another method. Against 553 binding constants that were measured, or follow from measured constants, ωB97M-V's values with no outer waters were 9.3 powers of ten off on average (185% of their mean size), with a mean error of +9.3. The other methods' average misses were: PBE0-D3(BJ) 10.0, r²SCAN-D4 10.1, LC-ωPBE-D3(BJ) 10.4, CCSD(T) 9.1 (on 188). Between like-charged cases that differ only in the ion or the ligand, the 2741 changes were off by 121% of their measured mean size, and 93% of the 1754 of a power of ten or more had the right sign. Within one oxidation state, the 2708 changes were off by 120% of their measured mean size, and 93% of the 1736 of a power of ten or more had the right sign. The check of ωB97M-V, whose marks were 2 powers of ten, 50% and 85%, was missed."], "members": [{"member": "Co", "note": "[Co(H₂O)₆]²⁺ + C₄H₅NO₄²⁻ ⇌ [Co(C₄H₅NO₄)(H₂O)₃] + 3 H₂O. Its record lists a doubt.", "ωB97M-V": 20.7, "PBE0-D3(BJ)": 21.5, "r²SCAN-D4": 21.2, "LC-ωPBE-D3(BJ)": 22.9}, {"member": "Ni", "note": "[Ni(H₂O)₆]²⁺ + C₄H₅NO₄²⁻ ⇌ [Ni(C₄H₅NO₄)(H₂O)₃] + 3 H₂O. Its record lists a doubt.", "ωB97M-V": 22.6, "PBE0-D3(BJ)": 23.1, "r²SCAN-D4": 23.3, "LC-ωPBE-D3(BJ)": 24.7}, {"member": "Cu", "note": "[Cu(H₂O)₆]²⁺ + C₄H₅NO₄²⁻ ⇌ [Cu(C₄H₅NO₄)(H₂O)₃] + 3 H₂O. Its record lists a doubt.", "ωB97M-V": 26.7, "PBE0-D3(BJ)": 28.0, "r²SCAN-D4": 28.9, "LC-ωPBE-D3(BJ)": 30.1}, {"member": "Zn", "note": "[Zn(H₂O)₆]²⁺ + C₄H₅NO₄²⁻ ⇌ [Zn(C₄H₅NO₄)(H₂O)₃] + 3 H₂O. Its record lists a doubt.", "ωB97M-V": 19.7, "PBE0-D3(BJ)": 20.3, "r²SCAN-D4": 19.4, "LC-ωPBE-D3(BJ)": 21.6, "CCSD(T)": 21.8}], "agreement": {"margin": 0.5, "all methods": {"on_each_member's_sign": {"agree": 4, "disagree": 0}, "on_each_pair's_order": {"agree": 6, "disagree": 0}}, "PBE0-D3(BJ) against ωB97M-V": {"on_each_member's_sign": {"agree": 4, "disagree": 0}, "on_each_pair's_order": {"agree": 6, "disagree": 0}, "mean_difference": 0.8, "mean_absolute_difference_as_percent_of_the_mean_size": 3.6, "mean_absolute_difference_in_changes_between_members_as_percent_of_their_mean_size": 11.4}, "r²SCAN-D4 against ωB97M-V": {"on_each_member's_sign": {"agree": 4, "disagree": 0}, "on_each_pair's_order": {"agree": 6, "disagree": 0}, "mean_difference": 0.775, "mean_absolute_difference_as_percent_of_the_mean_size": 4.1, "mean_absolute_difference_in_changes_between_members_as_percent_of_their_mean_size": 33.6}, "LC-ωPBE-D3(BJ) against ωB97M-V": {"on_each_member's_sign": {"agree": 4, "disagree": 0}, "on_each_pair's_order": {"agree": 6, "disagree": 0}, "mean_difference": 2.4, "mean_absolute_difference_as_percent_of_the_mean_size": 10.7, "mean_absolute_difference_in_changes_between_members_as_percent_of_their_mean_size": 20.1}}}, {"quantity": "the product's shortest bond from the centre to that ligand, in Å", "methods_and_checks": ["B3LYP-D4 in C-PCM water, with no outer waters. Each species' form was chosen by ωB97M-V, allowing for outer waters, and so needn't be its lowest without them, or in another method."], "members": [{"member": "Co", "note": "In [Co(C₄H₅NO₄)(H₂O)₃].", "B3LYP-D4": 2.066}, {"member": "Ni", "note": "In [Ni(C₄H₅NO₄)(H₂O)₃].", "B3LYP-D4": 2.04}, {"member": "Cu", "note": "In [Cu(C₄H₅NO₄)(H₂O)₃].", "B3LYP-D4": 1.982}, {"member": "Zn", "note": "In [Zn(C₄H₅NO₄)(H₂O)₃].", "B3LYP-D4": 2.074}]}]}